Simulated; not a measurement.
{"formula": "Tl2PbHg2Se4", "space_group": "C2/m", "property": "electric field gradients and quadrupole couplings", "method": {"name": "r²SCAN+rVV10", "program": "dft", "known_error": "These runs use's own PAW data, which differ from the ground state's."}, "notes": ["The gradients are for atoms at rest. Vzz is the tensor's principal value of largest size. A coupling is the size of eQVzz/h, for the isotope's tabulated quadrupole moment Q (Stone, IAEA, INDC(NDS)-0833, 2021). A site's number counts its element's sites in the structure's order.", "Spin–orbit coupling is left out, which can move the gradients at and beside Tl, Pb and Hg. In our tests it moved some heavy elements' by next to nothing, and Bi's in Bi₂Se₃ by over half.", "The remaining notes are on the crystal's structure and ground state.", "Without spin–orbit coupling, a narrow gap in r²SCAN+rVV10 of a compound of Sb, Te, Hg or Tl can be too wide as well as too narrow."], "structure": {"cell": {"a": 16.164, "b": 4.307, "c": 7.875, "beta": 109.71}, "sites": [["Tl", "4i", 0.1218, 0, 0.5513], ["Pb", "2a", 0, 0, 0], ["Hg", "4i", 0.3307, 0, 0.0038], ["Se", "4i", 0.2093, 0, 0.2124], ["Se", "4i", 0.4823, 0, 0.2635]], "relaxed_in": "r²SCAN+rVV10", "starting_structure": "a calculated one from the Alexandria database"}, "values": {"sites": {"Tl": {"Vzz_1e21_V_per_m2": -3.48, "asymmetry": 0.54}, "Pb": {"Vzz_1e21_V_per_m2": 23.2, "asymmetry": 0.05}, "Hg": {"Vzz_1e21_V_per_m2": 21.9, "asymmetry": 0.55, "Vzz_axis": "at 75° to its shortest bond (to Se)", "isotope": "201Hg", "quadrupole_coupling_size_MHz": 205, "highest_NQR_line_MHz": 107}, "Se1": {"Vzz_1e21_V_per_m2": -11.6, "asymmetry": 0.48}, "Se2": {"Vzz_1e21_V_per_m2": 20.8, "asymmetry": 0.2}}}, "ground_state": {"method": "r²SCAN+rVV10", "program": "dft", "energy_above_hull_meV_per_atom": 52, "magnetic_order": "none"}, "notes_on_the_results": {"notes": ["We haven't compared a gradient at Tl, Pb and Hg with measurement, so the known error doesn't cover it."]}, "run_times": {"this_property": ["r²SCAN+rVV10 single point with electric field gradients (9 atoms, 160 k-points): 46 s on 4 vCPUs (Intel Xeon)."]}}